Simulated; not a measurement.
{"formula": "ScIrZn4", "space_group": "F-43m", "property": "spin–orbit splittings at the band edges", "method": {"name": "r²SCAN with spin–orbit coupling", "program": "dft", "known_error": "In our tests on 11 semiconductors with no atom heavier than tellurium, r²SCAN's split-off energies were typically 5% under the measured ones (in Carrier and Wei, arXiv:cond-mat/0403409), while its gaps are usually too narrow, and its spin splittings have had only one test against measurement (Sakano et al., arXiv:1205.3005)."}, "notes": ["The bands, and so the gap, were made self-consistent with spin–orbit coupling, with no atom moved.", "The remaining notes are on the crystal's structure and ground state.", "In an intermetallic compound, boride, carbide or silicide of a transition metal, the gap in r²SCAN can be too wide as well as too narrow."], "structure": {"cell": {"a": 6.985}, "sites": [["Sc", "4a", 0, 0, 0], ["Ir", "4c", 0.25, 0.25, 0.25], ["Zn", "16e", 0.6245, 0.6245, 0.6245]], "relaxed_in": "r²SCAN", "starting_structure": "a calculated one from the Alexandria database"}, "values": {"r²SCAN_gap_without_the_coupling_eV": 0.74, "r²SCAN_gap_with_the_coupling_eV": 0.71, "valence_top_at": "W", "conduction_bottom_at": "W", "valence_spin_splitting_meV": 33, "conduction_spin_splitting_meV": 24}, "ground_state": {"method": "r²SCAN", "program": "dft", "energy_above_hull_meV_per_atom": 0, "magnetic_order": "none"}, "notes_on_the_results": {"notes": ["Without the coupling, neither edge is a threefold level that lies clear of the other bands, so no split-off energy is given.", "Spins at the valence edge: the band's two branches lie 33 meV apart. The edge is a valley away from the k-points at which time reversal makes them meet, so it has no linear coefficient.", "Spins at the conduction edge: the band's two branches lie 24 meV apart. The edge is a valley away from the k-points at which time reversal makes them meet, so it has no linear coefficient."]}, "run_times": {"this_property": ["r²SCAN+SOC single point with band energies (6 atoms, 5×5×5 k-mesh, with a search for the band edges over many further k-points): 8 s on 16 vCPUs (AMD EPYC)."]}}